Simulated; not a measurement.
{"formula": "TlFeBr4", "space_group": "Pnna", "property": "band gap and magnetic moments under pressure", "method": {"name": "r²SCAN+U+rVV10 (U = 2.5 eV on Fe), from cells of slightly less and more volume with the shape and atoms relaxed, at 0 K", "program": "dft", "known_error": "In our tests of r²SCAN on nine mostly stiff crystals without moments, the gap's dE/d ln V was on average 1.0 eV from the measured one and its dE/dP 7 meV per GPa, though a soft crystal's error per GPa can be many times that, and those tests say nothing of a magnet's slopes."}, "notes": ["The slopes leave out spin–orbit coupling, which can change them.", "The remaining notes are on the crystal's structure and ground state.", "In our tests on five chlorides and bromides, the gap in r²SCAN with a U was up to 1.5 eV too narrow.", "r²SCAN+U+rVV10 can choose the wrong magnetic order, or give one to a crystal that really has none."], "structure": {"cell": {"a": 7.732, "b": 10.047, "c": 10.108}, "sites": [["Tl", "4d", 0.1695, 0.25, 0.25], ["Fe", "4c", 0.25, 0, 0.6819], ["Br", "8e", 0.0097, 0.0485, 0.8176], ["Br", "8e", 0.1644, 0.6819, 0.9497]], "relaxed_in": "r²SCAN+U+rVV10 (U = 2.5 eV on Fe)", "starting_structure": "a measured one from the Crystallography Open Database"}, "values": {"gap_slope_with_pressure_meV_per_GPa": -218, "gap_slope_with_log_volume_eV": 3.3, "least_direct_gap_slope_with_log_volume_eV": 3.3, "log_moment_slope_with_log_volume": 0.06, "hydrostatic_bulk_modulus_GPa": 15.1}, "ground_state": {"method": "r²SCAN+U+rVV10", "program": "dft", "energy_above_hull_meV_per_atom": 6, "band_gap_eV": 2.0, "band_gap_with_spin_orbit_eV": 1.96, "magnetic_order": "antiferromagnetic"}, "notes_on_the_results": {"notes": ["With 2% less and more volume (steps of 0.02 in ln V), and the shape and atoms relaxed, in the same magnetic order, the pressure changes by +0.32 and −0.28 GPa, which is a bulk modulus of 15.1 GPa. Each 1% of volume changes a by 0.15%, b by 0.49% and c by 0.36%.", "The r²SCAN+U+rVV10 gap changes by −67 meV when squeezed and by +65 meV when stretched, so dE/d ln V is 3.30 eV and dE/dP is −218.2 meV per GPa.", "The gap stays direct, so the least direct gap has nearly the same slope.", "The integral of the spin density's size, which is 0.83 μB per atom, changes by −0.13% when squeezed and by +0.12% when stretched, so d ln m/d ln V is 0.06."]}, "run_times": {"this_property": ["r²SCAN+U+rVV10 relaxation in a fixed cell, 6 runs (24 atoms, 54 k-points, spin-polarised): from 36 s (1 step) to 77 s (5 steps) on 16 vCPUs (AMD EPYC), summing to 5.9 min.", "r²SCAN+U+rVV10 single point with band energies, 3 runs (24 atoms, 54 k-points, bands at 22 k-points, spin-polarised): 24 to 37 s each on 16 vCPUs (AMD EPYC), summing to 96 s.", "Together these used 2.0 vCPU-hours."]}}